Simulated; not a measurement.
{"material": "amorphous SiO₂/largely crystalline HfO₂ with an oxide layer of 50% Nb and 50% Sn", "family": "dipole layers between amorphous silica and largely crystalline hafnia", "design": {"dopant": "Sn", "codopant": "Nb", "share": 50}, "added_cations_1e14_per_cm2": {"Nb": 3.63, "Sn": 3.63}, "method": "Learned potentials made this structure. NEP89 quenched the two films, and PET-MAD relaxed them, and then, with every mass set to 25 u, melted the middle of the stack at 5000 K, held it at 3200 K for 4.5 ps, cooled it to 1400 K in 9 ps and then to 100 K, and relaxed it. r²SCAN at 500 eV (PAW, Γ point, dipole correction) then relaxed it for up to 12 steps, towards 0.12 eV/Å. Atoms tagged 0 stayed where the potentials put them, and those tagged 2 moved as one body. The undoped stacks' and crystalline oxides' values were calculated beforehand in the DFT code, with the same PAW files. A threshold shift is the vacuum step of a blank, which is the same stack with a layer of HfO₂, less this stack's.", "check_against_measurements": "This method missed its check: for six elements, differences between mean shifts were 0.32 V off, where 0.25 was allowed and predicting no change gives 0.44. That supports a large change's direction, and not its size. The other quantities are unchecked. No measured shift was compared for Nb. No measured shift was compared for Sn.", "limits": "There is no silicon channel, gate metal or fixed charge, and the layer was put at the interface by hand. The potentials have no explicit long-range electrostatics. PET-MAD's energies favour large dipoles more than r²SCAN's do, so it probably exaggerates differences between layers. The slab's free faces can set its gap. The melt's height is fixed by an assumed volume for each oxide, which the added thickness mostly repeats.", "note": "This is one small glass. Its step scatters from glass to glass by 0.6 to 1.2 V, depending on the layer, so only the mean of many is a prediction. A state's shares are as the DFT code divides it among the atoms, and another division would give other shares.", "zero_of_the_shifts": "The blank only adds HfO₂ to HfO₂, which should shift nothing, yet its vacuum step lies 0.26 ± 0.05 V from that of the stack with no layer, for an unknown cause. So the zero of these shifts is unsure by about that much, and those from the blank were mostly more negative than the measured ones. This layer's mean shift is negative from the blank and positive from the stack with no layer, so the calculation doesn't show which way it moves a threshold.", "threshold_shift_of_all_cells_V": {"mean": -0.095, "standard_error": 0.073, "cells": 119, "mean_from_the_stack_with_no_layer": 0.182}, "r2SCAN": {"vacuum_step_hafnia_less_silica_eV": -0.524, "slab_gap_eV": 2.753, "highest_filled_state_shares": {"Si": 0.0, "O": 0.95, "Hf": 0.05, "Nb": 0.0, "Sn": 0.0}, "lowest_empty_state_shares": {"Si": 0.04, "O": 0.48, "Hf": 0.01, "Nb": 0.22, "Sn": 0.25}, "threshold_shift_V": -1.878, "largest_force_left_eV_per_angstrom": 0.07, "dopants": {"Nb": {"effective_coordination_number": 4.4, "oxygen_bond_angstrom": 1.895, "share_of_its_oxygens_on_Si": 0.19, "share_of_its_oxygens_on_Hf": 0.44}, "Sn": {"effective_coordination_number": 4.53, "oxygen_bond_angstrom": 1.98, "share_of_its_oxygens_on_Si": 0.33, "share_of_its_oxygens_on_Hf": 0.44}}, "Si_O_Si_bridges": 44, "oxygens_on_one_Si": 8, "O_O_bonds": 0}, "structure_from_the_learned_potentials": {"cell_angstrom": [10.5, 10.5, 30.0], "elements": "Si O O O O O Si Si Si O O Si O O O O Si O Si O O Si Si O O O Si O O Si O O Si Si O Si O Si O O Si Si Si O O O O O Si O O O O O O O O O Si O O O Si O Si O Si O O O Si O Hf Hf Hf O O O O O O O O O O O O Hf Hf Hf O O Hf Hf Hf O Hf Hf O Hf Hf O O O O O Hf O O O Hf Hf O Hf O O O Hf O Hf O O O O O O O O Hf O O O O O O Hf Hf Hf O Hf O O O O O O O O O Nb O O Sn Sn Sn O O O O Nb O O Nb Sn O O O O O Nb", "tags": "11100010111010010101100000010100011110001100100101010010101101101001010122221122211221111112112221212121112211112111221221111222221221212221112211111111111111111111111111", "positions_angstrom": [[7.639, 3.533, 12.367], [9.229, 5.35, 9.994], [4.465, 9.864, 10.306], [1.648, 9.165, 5.824], [3.771, 7.743, 5.446], [7.476, 1.032, 6.087], [3.078, 2.727, 12.718], [8.667, 5.42, 8.501], [5.978, 4.888, 14.4], [3.92, 8.068, 12.41], [8.778, 4.597, 12.803], [5.131, 8.196, 6.234], [0.056, 7.989, 10.313], [7.151, 5.95, 8.381], [3.136, 3.356, 7.39], [8.502, 7.186, 11.482], [9.757, 3.975, 6.478], [8.305, 2.047, 12.383], [4.71, 3.02, 7.362], [4.326, 2.568, 11.595], [1.946, 4.439, 9.503], [0.182, 9.459, 6.44], [2.316, 7.725, 6.143], [6.136, 0.165, 8.11], [9.752, 8.157, 6.103], [8.655, 4.036, 7.667], [6.038, 0.501, 6.55], [2.012, 9.54, 11.285], [9.465, 2.635, 5.673], [1.976, 4.846, 11.096], [4.958, 1.707, 6.424], [1.26, 6.576, 5.724], [10.224, 6.617, 6.288], [3.437, 8.851, 11.066], [2.652, 1.377, 13.504], [5.538, 2.57, 10.489], [9.001, 7.348, 14.433], [5.891, 5.716, 7.392], [1.317, 1.88, 8.691], [0.708, 3.971, 7.195], [5.926, 10.153, 9.629], [4.541, 6.555, 12.188], [0.189, 0.71, 8.85], [9.818, 6.382, 7.86], [6.738, 3.58, 10.948], [0.458, 9.828, 8.016], [9.933, 0.17, 5.725], [6.296, 1.021, 10.574], [9.016, 1.282, 6.441], [1.871, 3.401, 11.839], [6.062, 6.858, 6.218], [10.406, 0.217, 10.359], [9.345, 1.273, 8.062], [4.539, 5.926, 8.283], [3.352, 7.601, 10.046], [2.402, 7.455, 7.753], [5.071, 4.261, 15.584], [9.585, 5.311, 5.55], [0.401, 9.357, 11.13], [3.42, 5.52, 11.571], [4.741, 8.423, 7.804], [6.905, 9.029, 12.44], [9.896, 6.577, 10.842], [5.104, 2.772, 8.906], [7.084, 7.934, 11.266], [5.697, 9.625, 5.727], [1.774, 3.389, 8.26], [0.726, 5.837, 11.466], [5.662, 4.224, 6.792], [5.876, 6.829, 11.254], [3.788, 7.325, 8.56], [6.936, 8.908, 9.919], [4.401, 4.539, 24.114], [7.901, 9.791, 24.132], [6.15, 1.874, 23.017], [7.901, 0.759, 22.739], [2.75, 4.533, 20.581], [6.15, 7.583, 20.984], [6.152, 8.497, 24.501], [4.402, 3.286, 22.529], [7.904, 8.541, 22.546], [0.768, 9.947, 14.932], [8.214, 7.787, 18.492], [6.148, 5.686, 24.546], [6.147, 0.44, 24.553], [7.945, 0.436, 19.164], [6.007, 4.615, 20.38], [9.846, 6.294, 18.791], [2.678, 5.808, 18.994], [4.395, 3.264, 20.36], [6.169, 2.035, 20.81], [4.401, 0.758, 22.732], [7.776, 7.25, 16.426], [0.976, 3.338, 20.465], [4.4, 9.793, 24.129], [0.9, 0.76, 22.732], [0.9, 4.54, 24.119], [7.828, 3.256, 20.192], [4.403, 8.538, 22.545], [4.352, 8.393, 20.418], [7.899, 4.538, 24.117], [6.549, 5.957, 17.592], [2.65, 0.443, 24.55], [5.217, 9.623, 19.2], [2.606, 7.189, 20.856], [3.666, 9.834, 15.064], [2.652, 7.129, 23.026], [9.647, 3.247, 24.492], [9.635, 2.506, 20.869], [6.005, 0.642, 16.791], [2.434, 0.7, 19.071], [1.013, 8.441, 20.422], [9.654, 8.499, 24.502], [6.652, 6.34, 19.593], [0.69, 4.85, 19.17], [2.391, 0.21, 17.168], [7.901, 6.014, 22.734], [9.65, 1.877, 23.021], [2.326, 5.2, 16.802], [9.652, 7.13, 23.027], [2.652, 5.687, 24.547], [9.909, 7.284, 20.706], [9.732, 0.868, 16.954], [8.373, 5.227, 19.799], [2.53, 2.011, 20.873], [2.652, 3.247, 24.484], [0.896, 3.287, 22.535], [9.652, 0.442, 24.554], [2.651, 1.876, 23.015], [7.9, 3.287, 22.532], [6.444, 3.662, 13.472], [9.65, 5.687, 24.547], [0.902, 6.012, 22.733], [5.622, 0.756, 13.705], [0.901, 8.537, 22.545], [6.036, 0.82, 18.725], [0.901, 9.794, 24.128], [6.151, 7.129, 23.025], [6.149, 3.245, 24.486], [9.179, 9.823, 18.222], [4.168, 1.701, 18.996], [9.075, 8.929, 16.373], [4.402, 6.012, 22.728], [2.651, 8.499, 24.499], [6.311, 8.306, 15.666], [9.099, 3.174, 18.366], [5.114, 5.989, 13.591], [3.185, 3.826, 13.959], [10.17, 9.292, 12.573], [10.328, 2.542, 17.247], [6.621, 2.895, 18.414], [2.724, 9.702, 20.345], [7.195, 0.471, 12.624], [5.628, 10.049, 15.243], [9.378, 5.301, 14.639], [9.428, 6.023, 16.79], [7.338, 5.502, 15.107], [8.253, 10.405, 14.292], [10.217, 3.689, 15.656], [1.873, 4.268, 15.308], [1.768, 2.381, 15.921], [4.039, 4.261, 18.516], [2.267, 0.492, 15.282], [5.633, 4.216, 17.404], [0.848, 5.499, 14.335], [0.341, 9.995, 19.282], [4.473, 6.832, 19.112], [1.129, 2.247, 18.697], [1.16, 7.322, 18.674], [9.584, 9.164, 14.435]]}, "structure_after_r2SCAN": {"cell_angstrom": [10.5, 10.5, 30.0], "elements": "Si O O O O O Si Si Si O O Si O O O O Si O Si O O Si Si O O O Si O O Si O O Si Si O Si O Si O O Si Si Si O O O O O Si O O O O O O O O O Si O O O Si O Si O Si O O O Si O Hf Hf Hf O O O O O O O O O O O O Hf Hf Hf O O Hf Hf Hf O Hf Hf O Hf Hf O O O O O Hf O O O Hf Hf O Hf O O O Hf O Hf O O O O O O O O Hf O O O O O O Hf Hf Hf O Hf O O O O O O O O O Nb O O Sn Sn Sn O O O O Nb O O Nb Sn O O O O O Nb", "tags": "11100010111010010101100000010100011110001100100101010010101101101001010122221122211221111112112221212121112211112111221221111222221221212221112211111111111111111111111111", "positions_angstrom": [[7.76, 3.567, 12.251], [9.261, 5.336, 9.979], [4.512, 9.874, 10.325], [1.648, 9.165, 5.824], [3.771, 7.743, 5.446], [7.476, 1.032, 6.087], [3.148, 2.73, 12.664], [8.667, 5.42, 8.501], [6.068, 4.845, 14.309], [3.958, 8.065, 12.412], [8.88, 4.638, 12.712], [5.131, 8.196, 6.234], [0.11, 7.981, 10.272], [7.151, 5.95, 8.381], [3.136, 3.356, 7.39], [8.542, 7.2, 11.418], [9.757, 3.975, 6.478], [8.434, 2.084, 12.24], [4.71, 3.02, 7.362], [4.405, 2.604, 11.56], [1.969, 4.449, 9.481], [0.182, 9.459, 6.44], [2.316, 7.725, 6.143], [6.136, 0.165, 8.11], [9.752, 8.157, 6.103], [8.655, 4.036, 7.667], [6.038, 0.501, 6.55], [2.048, 9.547, 11.266], [9.465, 2.635, 5.673], [2.023, 4.852, 11.073], [4.958, 1.707, 6.424], [1.26, 6.576, 5.724], [10.224, 6.617, 6.288], [3.478, 8.861, 11.076], [2.718, 1.371, 13.416], [5.61, 2.588, 10.459], [9.08, 7.367, 14.334], [5.891, 5.716, 7.392], [1.317, 1.88, 8.691], [0.708, 3.971, 7.195], [5.962, 10.17, 9.633], [4.587, 6.558, 12.166], [0.189, 0.71, 8.85], [9.818, 6.382, 7.86], [6.829, 3.604, 10.848], [0.458, 9.828, 8.016], [9.933, 0.17, 5.725], [6.356, 1.04, 10.546], [9.016, 1.282, 6.441], [1.928, 3.402, 11.798], [6.062, 6.858, 6.218], [10.424, 0.206, 10.351], [9.345, 1.273, 8.062], [4.539, 5.926, 8.283], [3.381, 7.622, 10.044], [2.402, 7.455, 7.753], [5.201, 4.136, 15.473], [9.585, 5.311, 5.55], [0.442, 9.344, 11.103], [3.466, 5.533, 11.532], [4.741, 8.423, 7.804], [7.005, 9.082, 12.398], [9.94, 6.574, 10.811], [5.104, 2.772, 8.906], [7.135, 7.966, 11.239], [5.697, 9.625, 5.727], [1.774, 3.389, 8.26], [0.772, 5.841, 11.429], [5.662, 4.224, 6.792], [5.918, 6.87, 11.241], [3.788, 7.325, 8.56], [6.977, 8.923, 9.884], [4.42, 4.622, 23.986], [7.92, 9.875, 24.004], [6.17, 1.958, 22.89], [7.92, 0.843, 22.612], [2.768, 4.599, 20.455], [6.169, 7.648, 20.844], [6.171, 8.581, 24.374], [4.421, 3.37, 22.401], [7.923, 8.624, 22.419], [0.874, 9.89, 14.867], [8.218, 7.796, 18.372], [6.168, 5.77, 24.419], [6.166, 0.524, 24.426], [7.964, 0.452, 19.08], [6.036, 4.68, 20.248], [9.889, 6.339, 18.684], [2.713, 5.871, 18.88], [4.424, 3.339, 20.253], [6.191, 2.1, 20.681], [4.42, 0.842, 22.604], [7.809, 7.262, 16.315], [1.004, 3.392, 20.338], [4.419, 9.877, 24.001], [0.919, 0.844, 22.605], [0.92, 4.624, 23.992], [7.865, 3.33, 20.089], [4.422, 8.622, 22.418], [4.374, 8.454, 20.292], [7.918, 4.622, 23.99], [6.54, 6.001, 17.452], [2.67, 0.527, 24.422], [5.186, 9.705, 19.054], [2.635, 7.25, 20.725], [3.782, 9.894, 14.992], [2.671, 7.212, 22.899], [9.666, 3.33, 24.365], [9.665, 2.572, 20.746], [6.112, 0.724, 16.692], [2.502, 0.761, 18.98], [1.044, 8.503, 20.302], [9.673, 8.583, 24.375], [6.682, 6.407, 19.462], [0.717, 4.889, 19.028], [2.466, 0.243, 17.078], [7.92, 6.098, 22.606], [9.669, 1.961, 22.894], [2.37, 5.205, 16.678], [9.671, 7.214, 22.9], [2.672, 5.771, 24.419], [9.927, 7.357, 20.563], [9.764, 0.877, 16.866], [8.403, 5.274, 19.668], [2.56, 2.078, 20.749], [2.671, 3.331, 24.357], [0.915, 3.37, 22.408], [9.671, 0.526, 24.426], [2.67, 1.96, 22.888], [7.919, 3.371, 22.404], [6.566, 3.656, 13.355], [9.67, 5.771, 24.42], [0.921, 6.095, 22.605], [5.746, 0.824, 13.619], [0.92, 8.621, 22.418], [6.068, 0.885, 18.637], [0.92, 9.877, 24.0], [6.17, 7.213, 22.898], [6.168, 3.329, 24.359], [9.202, 9.856, 18.148], [4.212, 1.784, 18.873], [9.126, 8.934, 16.296], [4.421, 6.096, 22.601], [2.67, 8.583, 24.372], [6.398, 8.368, 15.534], [9.142, 3.202, 18.242], [5.166, 5.95, 13.546], [3.266, 3.828, 13.889], [10.205, 9.277, 12.528], [10.368, 2.557, 17.136], [6.682, 2.946, 18.3], [2.742, 9.763, 20.253], [7.344, 0.518, 12.584], [5.731, 10.125, 15.16], [9.456, 5.34, 14.564], [9.466, 6.048, 16.667], [7.406, 5.512, 14.997], [8.381, 10.489, 14.244], [10.28, 3.709, 15.529], [1.915, 4.27, 15.202], [1.791, 2.382, 15.808], [4.068, 4.322, 18.401], [2.339, 0.499, 15.208], [5.662, 4.245, 17.31], [0.915, 5.517, 14.218], [0.365, 10.05, 19.175], [4.496, 6.906, 18.975], [1.169, 2.278, 18.582], [1.189, 7.376, 18.55], [9.666, 9.183, 14.408]]}, "run_times": ["melt and quench of 2 cells with the learned potential PET-MAD, 64 runs (170 atoms): 2,131 to 8,545 s each on 4 vCPUs (AMD EPYC, Intel Xeon).", "r²SCAN relaxation, 128 runs (170 atoms): 104 to 881 s each on 16 vCPUs (AMD EPYC, Intel Xeon).", "HSE06 single point, 3 runs (170 atoms): 659 to 1,040 s each on 16 vCPUs (AMD EPYC, Intel Xeon)."]}